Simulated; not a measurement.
{"formula": "Cu5Ge2", "space_group": "R3m", "property": "Bader charges", "method": {"name": "r²SCAN, with Bader's analysis of the density", "program": "our DFT code", "known_error": "In our tests on over 100 crystals, our DFT code's and VASP's mean charges of an element differed by 0.01 e in the median, and by about 0.3 e at most, in perchlorates, where our DFT code's match a calculation with all the electrons."}, "notes": ["Sites are numbered by element in the order of the structure's list, and are given only where an element's atoms differ by 0.05 e or more.", "A Bader charge is not an oxidation state: in a salt it's usually smaller, and in an alloy it also counts how the atoms share the space.", "Our own script averages the atoms' charges, and gives any maximum of the density on a bond between two like atoms of a non-metal or metalloid to those atoms.", "Electrons between the atoms, as in an electride, count as an atom's unless the density has a maximum there."], "structure": {"cell": {"a": 4.067, "c": 19.574}, "sites": [["Cu", "3a", 0, 0, 0], ["Cu", "3a", 0, 0, 0.1237], ["Cu", "3a", 0, 0, 0.2535], ["Cu", "3a", 0, 0, 0.5066], ["Cu", "3a", 0, 0, 0.6378], ["Ge", "3a", 0, 0, 0.3825], ["Ge", "3a", 0, 0, 0.8708]], "relaxed_in": "r²SCAN", "starting_structure": "a calculated one from the Alexandria database"}, "values": {"mean_charges_e": {"Cu": 0.02, "Ge": -0.06}, "charges_of_unlike_sites_e": {"Cu1": -0.11, "Cu2": 0.15, "Cu3": 0.07, "Cu4": -0.06, "Cu5": 0.07}, "mean_basin_volumes_Å3": {"Cu": 12.1, "Ge": 16.6}}, "ground_state": {"method": "r²SCAN", "program": "our DFT code", "energy_above_hull_meV_per_atom": 88, "magnetic_order": "none"}, "notes_on_the_results": {"notes": ["The remaining notes are on the crystal's structure and ground state.", "Another structure of this formula, one from Alexandria in space group Cmcm, lies 15 meV per atom below the crystal."]}, "run_times": {"this_property": ["Our DFT code, r²SCAN single point with Bader charges (7 atoms, 864 k-points): 23 s on 4 vCPUs (AMD EPYC)."]}}